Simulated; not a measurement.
{"formula": "NiTeSe2", "space_group": "P2_1", "property": "Bader charges", "method": {"name": "r²SCAN+rVV10, with Bader's analysis of the density", "program": "our DFT code", "known_error": "In our tests on over 100 crystals, our DFT code's and VASP's mean charges of an element differed by 0.01 e in the median, and by about 0.3 e at most, in perchlorates, where our DFT code's match a calculation with all the electrons."}, "notes": ["A Bader charge is not an oxidation state: in a salt it's usually smaller, and in an alloy it also counts how the atoms share the space.", "Our own script averages the atoms' charges, and gives any maximum of the density on a bond between two like atoms of a non-metal or metalloid to those atoms.", "The values leave out spin–orbit coupling.", "The remaining notes are on the crystal's structure and ground state.", "Without spin–orbit coupling, a narrow gap in r²SCAN+rVV10 of a compound of Sb, Te, Hg or Tl can be too wide as well as too narrow."], "structure": {"cell": {"a": 4.519, "b": 6.06, "c": 7.27, "beta": 110.92}, "sites": [["Ni", "2a", 0.0899, 0, 0.3342], ["Te", "2a", 0.2104, 0.6532, 0.2095], ["Se", "2a", 0.135, 0.3494, 0.4635], ["Se", "2a", 0.3059, 0.1011, 0.097]], "relaxed_in": "r²SCAN+rVV10", "starting_structure": "a calculated one from the Alexandria database"}, "values": {"mean_charges_e": {"Ni": 0.32, "Te": 0.54, "Se": -0.43}, "mean_basin_volumes_Å3": {"Ni": 13.9, "Te": 26.3, "Se": 26.4}}, "ground_state": {"method": "r²SCAN+rVV10", "program": "our DFT code", "energy_above_hull_meV_per_atom": 113, "magnetic_order": "none"}, "run_times": {"this_property": ["Our DFT code, r²SCAN+rVV10 single point with Bader charges (8 atoms, 192 k-points): 36 s on 4 vCPUs (AMD EPYC)."]}}